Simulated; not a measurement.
{"material": "amorphous Ti₀.₈Si₀.₂O₂ on SiGe", "family": "amorphous insulators on silicon, germanium and other cubic channels", "design": {"channel": "SiGe", "host": "Ti", "guest": "Si", "share": 0.2, "nitrogen": 0}, "what": "one periodic stack of amorphous Ti₀.₈Si₀.₂O₂ and SiGe(001), with two interfaces", "formula": "Ti32Ge44O96Si52", "method": "A stack is periodic, with two abrupt interfaces on SiGe(001), and has no native oxide, interlayer, hydrogen or fixed charge. The insulator has just enough extra anions to take the electrons of the faces' cut bonds. The channel is an unstrained, ordered cell of eight atoms, and not a random alloy. The insulator was melted and quenched between the faces by the learned potential PET-MAD, with every mass set to 25 u, under restraints that keep the channel whole, its back bonds free of anions, the anions apart and the film unpolarised. Then r²SCAN relaxed it for up to about eight steps at one k-point, with the channel's inner planes held, and lined up the two sides by the potentials at their atoms. The insulator's edges are medians over 6 cells of the glass alone, which PET-MAD quenched and r²SCAN relaxed. They are from PBE0 with 1/ε∞ of exact exchange, in one snapshot of PET-MAD's zero-point and 300 K vibrations. The channel's edges are HSE06's at r²SCAN's lattice, with the valence edge raised as spin–orbit coupling raises r²SCAN's. The code is our DFT code, but for the channel's lattice and spin–orbit shift and the glass's ε∞, which are VASP's.", "check_against_measurements": {"summary": "This method failed its check, against internal photoemission from one group on 12 channels and photoemission from seven groups on silicon. Between channels, a change in the insulator's conduction edge over the channel's valence edge was 0.68 eV off (root mean square), where 0.5 was allowed and predicting no change gives 0.70. A change of insulator was 0.69 eV off for electrons, against 0.64, and 0.87 for holes, against 0.92. Without silica, both were about twice as far off as predicting no change. Against internal photoemission, the conduction edges of insulators other than silica lay 0.5 eV too low on silicon, on average, and 0.5 eV too high on germanium. Barriers for holes were 0.7 eV too high on average, and Al₂O₃'s and HfO₂'s on silicon 0.9 to 2.3 eV too high. Nine of the alloy channels weren't compared, SiGe among them. The channel's gap, which the barrier for electrons subtracts, is unchecked, as are the density, the permittivity and the bonds.", "properties": {}}, "caveats": ["The potential feels no long-range field, and it sets where the ions near the interface end up, and so the interface's dipole. Melting eight pairs again in r²SCAN moved their mean barriers by up to 0.7 eV, and the standard errors leave that out.", "A stack has a gap if r²SCAN gives it over 0.3 eV at its one k-point. The others are averaged in, and the mean is unsound if they are the majority.", "By our own rule, a cell is partly crystallised if its cations' strongest Bragg peak is over half a perfect crystal's. Glassy ones have 0.15 to 0.4 of it, and some lie between.", "The hybrid's gaps of these glasses can miss those of real films by about 2 eV either way. Silica's is 9.9 eV against a measured 8.9 (Afanas'ev and Stesmans, 2000)."], "this_stack": {"electron_barrier_ev": 0.72, "hole_barrier_ev": 3.657, "r2scan_gap_at_one_k_point_ev": 0.36}, "mean_of_all_stacks": {"electron_barrier_ev": 0.762, "hole_barrier_ev": 3.614, "percent_with_a_gap": 100.0}, "partly_crystallised": false, "strongest_bragg_peak_of_the_cations": 0.22, "mean_atom_of_the_channel_faces": {"bonds_to_insulator_anions": 2.0, "bonds_to_insulator_cations": 0.0, "bonds_along_the_face": 0.0, "share_with_under_four_bonds": 0.062}, "largest_force_left_ev_angstrom": 0.091, "quench_ps": 13.8, "structure_from_learned_potential": {"lattice_angstrom": [[11.106, 0.0, 0.0], [0.0, 11.106, 0.0], [0.0, 0.0, 31.387]], "sites_fractional": [["Si", 0.0263, 0.0152, 0.4361], ["Ge", 0.2131, 0.2407, 0.4489], ["Si", 0.9739, 0.4836, 0.445], ["Ge", 0.2458, 0.7701, 0.4448], ["Si", 0.4564, 0.9773, 0.4459], ["Ge", 0.7649, 0.2835, 0.4394], ["Si", 0.526, 0.5126, 0.4445], ["Ge", 0.7232, 0.7387, 0.4412], ["Si", 0.1082, 0.3768, 0.3999], ["Ge", 0.3709, 0.1327, 0.4029], ["Si", 0.1242, 0.8774, 0.3929], ["Ge", 0.3718, 0.6197, 0.4045], ["Si", 0.6201, 0.3829, 0.3949], ["Ge", 0.8758, 0.1267, 0.3995], ["Si", 0.6053, 0.8814, 0.4006], ["Ge", 0.8771, 0.6277, 0.3995], ["Si", 0.9998, 0.2479, 0.3539], ["Ge", 0.252, 0.0071, 0.3533], ["Si", 0.0008, 0.748, 0.3537], ["Ge", 0.2438, 0.4991, 0.3572], ["Si", 0.5003, 0.248, 0.3554], ["Ge", 0.7421, 0.0001, 0.3565], ["Si", 0.4961, 0.7456, 0.3562], ["Ge", 0.7495, 0.5055, 0.353], ["Si", 0.1223, 0.125, 0.3096], ["Ge", 0.3778, 0.375, 0.3096], ["Si", 0.1223, 0.625, 0.3096], ["Ge", 0.3778, 0.875, 0.3096], ["Si", 0.6223, 0.125, 0.3096], ["Ge", 0.8778, 0.375, 0.3096], ["Si", 0.6223, 0.625, 0.3096], ["Ge", 0.8778, 0.875, 0.3096], ["Si", 0.0027, 0.0, 0.2654], ["Ge", 0.2472, 0.25, 0.2654], ["Si", 0.0027, 0.5, 0.2654], ["Ge", 0.2472, 0.75, 0.2654], ["Si", 0.5027, 0.0, 0.2654], ["Ge", 0.7472, 0.25, 0.2654], ["Si", 0.5027, 0.5, 0.2654], ["Ge", 0.7472, 0.75, 0.2654], ["Si", 0.1223, 0.375, 0.2211], ["Ge", 0.3778, 0.125, 0.2211], ["Si", 0.1223, 0.875, 0.2211], ["Ge", 0.3778, 0.625, 0.2211], ["Si", 0.6223, 0.375, 0.2211], ["Ge", 0.8778, 0.125, 0.2211], ["Si", 0.6223, 0.875, 0.2211], ["Ge", 0.8778, 0.625, 0.2211], ["Si", 0.0027, 0.25, 0.1769], ["Ge", 0.2472, 0.0, 0.1769], ["Si", 0.0027, 0.75, 0.1769], ["Ge", 0.2472, 0.5, 0.1769], ["Si", 0.5027, 0.25, 0.1769], ["Ge", 0.7472, 0.0, 0.1769], ["Si", 0.5027, 0.75, 0.1769], ["Ge", 0.7472, 0.5, 0.1769], ["Si", 0.1223, 0.125, 0.1327], ["Ge", 0.3778, 0.375, 0.1327], ["Si", 0.1223, 0.625, 0.1327], ["Ge", 0.3778, 0.875, 0.1327], ["Si", 0.6223, 0.125, 0.1327], ["Ge", 0.8778, 0.375, 0.1327], ["Si", 0.6223, 0.625, 0.1327], ["Ge", 0.8778, 0.875, 0.1327], ["Si", 0.005, 0.9918, 0.0882], ["Ge", 0.2486, 0.251, 0.089], ["Si", 0.0048, 0.496, 0.0891], ["Ge", 0.2516, 0.7438, 0.0865], ["Si", 0.5058, 0.9963, 0.09], ["Ge", 0.7526, 0.2457, 0.0889], ["Si", 0.5022, 0.4979, 0.088], ["Ge", 0.755, 0.7433, 0.0899], ["Si", 0.1162, 0.3652, 0.0441], ["Ge", 0.3887, 0.1296, 0.0486], ["Si", 0.1132, 0.8566, 0.0427], ["Ge", 0.3856, 0.6217, 0.04], ["Si", 0.6253, 0.37, 0.0466], ["Ge", 0.8812, 0.1164, 0.045], ["Si", 0.6278, 0.8684, 0.0482], ["Ge", 0.9014, 0.6372, 0.0456], ["Si", 0.0248, 0.2116, 0.0], ["Ge", 0.2412, 0.0097, 0.0134], ["Si", 0.0692, 0.7461, 0.9769], ["Ge", 0.2264, 0.5074, 0.0014], ["Si", 0.5358, 0.2192, 0.003], ["Ge", 0.7447, 0.9963, 0.0003], ["Si", 0.5465, 0.7247, 0.001], ["Ge", 0.7524, 0.5113, 0.0092], ["O", 0.5603, 0.1842, 0.8873], ["O", 0.0455, 0.5226, 0.7317], ["O", 0.5476, 0.6785, 0.6525], ["O", 0.1639, 0.0061, 0.9037], ["Ti", 0.3657, 0.4068, 0.6061], ["Si", 0.5147, 0.3058, 0.9109], ["Ti", 0.4611, 0.251, 0.6843], ["Ti", 0.4552, 0.9345, 0.7927], ["O", 0.1058, 0.6088, 0.9885], ["O", 0.029, 0.2424, 0.641], ["O", 0.0445, 0.4118, 0.8097], ["Ti", 0.8158, 0.7383, 0.9176], ["O", 0.9153, 0.0329, 0.5599], ["O", 0.6462, 0.5915, 0.546], ["O", 0.6814, 0.6904, 0.7927], ["O", 0.1703, 0.7497, 0.4938], ["Ti", 0.7526, 0.6106, 0.7456], ["Ti", 0.989, 0.6668, 0.7104], ["O", 0.7343, 0.8508, 0.6789], ["O", 0.8402, 0.3737, 0.8795], ["O", 0.1315, 0.1121, 0.991], ["O", 0.7494, 0.0011, 0.4936], ["O", 0.8193, 0.0295, 0.7413], ["O", 0.6224, 0.6187, 0.4533], ["O", 0.7044, 0.8655, 0.906], ["Ti", 0.2188, 0.6608, 0.6235], ["O", 0.8045, 0.4309, 0.9635], ["O", 0.273, 0.4478, 0.9525], ["O", 0.9037, 0.0378, 0.6505], ["O", 0.8974, 0.7844, 0.872], ["Si", 0.1348, 0.5154, 0.8306], ["O", 0.2142, 0.2816, 0.5033], ["O", 0.3197, 0.5458, 0.6435], ["O", 0.8934, 0.3446, 0.7001], ["O", 0.4907, 0.9043, 0.7372], ["O", 0.5652, 0.1836, 0.6506], ["O", 0.0678, 0.9037, 0.61], ["O", 0.12, 0.1111, 0.4553], ["O", 0.4012, 0.7248, 0.7928], ["O", 0.3606, 0.876, 0.4601], ["O", 0.4968, 0.4125, 0.6575], ["O", 0.1566, 0.0514, 0.6621], ["Si", 0.3658, 0.5887, 0.7765], ["O", 0.8689, 0.3919, 0.4623], ["O", 0.9183, 0.0236, 0.9079], ["O", 0.7141, 0.7983, 0.588], ["O", 0.522, 0.0801, 0.8016], ["Ti", 0.4041, 0.9519, 0.6916], ["O", 0.1169, 0.8055, 0.789], ["O", 0.5058, 0.9261, 0.6469], ["O", 0.4964, 0.3173, 0.5798], ["O", 0.4985, 0.4443, 0.4888], ["O", 0.6843, 0.2424, 0.4855], ["Ti", 0.552, 0.4554, 0.5447], ["O", 0.5331, 0.6662, 0.8804], ["O", 0.5432, 0.8566, 0.8373], ["O", 0.6206, 0.405, 0.9114], ["Ti", 0.8794, 0.9245, 0.5194], ["O", 0.163, 0.7961, 0.9415], ["O", 0.7721, 0.4674, 0.7691], ["O", 0.1206, 0.2782, 0.7227], ["O", 0.299, 0.9761, 0.7971], ["O", 0.7628, 0.7742, 0.4952], ["Ti", 0.1378, 0.8749, 0.6609], ["O", 0.0506, 0.6291, 0.8399], ["O", 0.93, 0.7503, 0.9603], ["O", 0.9236, 0.9319, 0.8188], ["Ti", 0.0598, 0.6685, 0.5258], ["Ti", 0.1686, 0.2101, 0.6718], ["Si", 0.2593, 0.3785, 0.9075], ["O", 0.6052, 0.5506, 0.724], ["Si", 0.1439, 0.2771, 0.5492], ["O", 0.9434, 0.7823, 0.5428], ["O", 0.4869, 0.5205, 0.7982], ["O", 0.6384, 0.3144, 0.8139], ["Ti", 0.6251, 0.8159, 0.6378], ["O", 0.0994, 0.6889, 0.6631], ["O", 0.0014, 0.8532, 0.7036], ["Ti", 0.174, 0.9378, 0.7634], ["O", 0.4252, 0.5247, 0.5706], ["O", 0.2278, 0.3635, 0.5795], ["O", 0.382, 0.1087, 0.703], ["O", 0.5275, 0.3117, 0.7351], ["O", 0.3642, 0.5739, 0.7262], ["O", 0.36, 0.8624, 0.8951], ["O", 0.9786, 0.9346, 0.4751], ["O", 0.1945, 0.2499, 0.9122], ["Ti", 0.7684, 0.6934, 0.5471], ["Ti", 0.8308, 0.9559, 0.8708], ["O", 0.249, 0.8925, 0.7129], ["O", 0.3952, 0.3602, 0.8891], ["Ti", 0.9321, 0.3107, 0.8365], ["Si", 0.76, 0.446, 0.9142], ["Ti", 0.9994, 0.369, 0.743], ["O", 0.1333, 0.1454, 0.5717], ["O", 0.7715, 0.0904, 0.8366], ["Ti", 0.8614, 0.9457, 0.6922], ["O", 0.1466, 0.632, 0.5724], ["Si", 0.9023, 0.3174, 0.6497], ["Ti", 0.8768, 0.4172, 0.5649], ["O", 0.9112, 0.439, 0.6211], ["O", 0.8902, 0.5696, 0.5474], ["Ti", 0.5197, 0.8164, 0.8995], ["O", 0.3082, 0.2855, 0.655], ["O", 0.7134, 0.371, 0.5643], ["O", 0.6466, 0.1112, 0.5686], ["O", 0.5002, 0.0442, 0.4887], ["Ti", 0.0699, 0.1407, 0.9108], ["O", 0.6516, 0.6275, 0.9885], ["O", 0.2452, 0.539, 0.7985], ["O", 0.5113, 0.792, 0.9577], ["Ti", 0.6406, 0.103, 0.5107], ["Ti", 0.4744, 0.5585, 0.6812], ["Ti", 0.0195, 0.0587, 0.6039], ["O", 0.4787, 0.2731, 0.96], ["Ti", 0.5464, 0.6872, 0.8221], ["Ti", 0.6021, 0.415, 0.7687], ["O", 0.0606, 0.0562, 0.7646], ["Ti", 0.9792, 0.76, 0.8143], ["O", 0.0146, 0.1904, 0.8574], ["O", 0.8449, 0.6254, 0.6944], ["O", 0.0441, 0.5497, 0.4827], ["Ti", 0.6449, 0.2396, 0.6021], ["O", 0.2779, 0.8094, 0.6362], ["O", 0.3165, 0.9608, 0.9673], ["O", 0.7705, 0.5893, 0.9042], ["Si", 0.2503, 0.9064, 0.9251], ["O", 0.9063, 0.7007, 0.7667], ["O", 0.9803, 0.232, 0.9519], ["O", 0.7897, 0.2443, 0.6312], ["O", 0.9007, 0.2487, 0.7833], ["O", 0.6329, 0.1159, 0.9939], ["O", 0.0058, 0.3303, 0.5459], ["Ti", 0.9085, 0.0731, 0.7848], ["O", 0.1836, 0.4624, 0.875], ["Ti", 0.6225, 0.1661, 0.8339]]}, "structure_after_r2scan": {"lattice_angstrom": [[11.106, 0.0, 0.0], [0.0, 11.106, 0.0], [0.0, 0.0, 31.387]], "sites_fractional": [["Si", 0.0284, 0.0161, 0.4342], ["Ge", 0.216, 0.2407, 0.4443], ["Si", 0.9743, 0.4842, 0.4424], ["Ge", 0.2511, 0.7735, 0.4417], ["Si", 0.4623, 0.9785, 0.4439], ["Ge", 0.7661, 0.2838, 0.4368], ["Si", 0.5302, 0.5148, 0.4414], ["Ge", 0.7271, 0.7402, 0.4391], ["Si", 0.1104, 0.3775, 0.3984], ["Ge", 0.3752, 0.1346, 0.4022], ["Si", 0.1261, 0.8779, 0.3917], ["Ge", 0.3722, 0.6196, 0.4039], ["Si", 0.6226, 0.3828, 0.3933], ["Ge", 0.8753, 0.1259, 0.399], ["Si", 0.6089, 0.8808, 0.3996], ["Ge", 0.8794, 0.6311, 0.3986], ["Si", 0.9994, 0.2479, 0.3533], ["Ge", 0.2543, 0.0086, 0.3527], ["Si", 0.0023, 0.7495, 0.3525], ["Ge", 0.245, 0.4996, 0.3558], ["Si", 0.5014, 0.2493, 0.3541], ["Ge", 0.7431, 0.9998, 0.3553], ["Si", 0.4968, 0.7458, 0.3556], ["Ge", 0.7518, 0.5069, 0.3521], ["Si", 0.1223, 0.125, 0.3096], ["Ge", 0.3778, 0.375, 0.3096], ["Si", 0.1223, 0.625, 0.3096], ["Ge", 0.3778, 0.875, 0.3096], ["Si", 0.6223, 0.125, 0.3096], ["Ge", 0.8778, 0.375, 0.3096], ["Si", 0.6223, 0.625, 0.3096], ["Ge", 0.8778, 0.875, 0.3096], ["Si", 0.0027, 0.0, 0.2654], ["Ge", 0.2472, 0.25, 0.2654], ["Si", 0.0027, 0.5, 0.2654], ["Ge", 0.2472, 0.75, 0.2654], ["Si", 0.5027, 0.0, 0.2654], ["Ge", 0.7472, 0.25, 0.2654], ["Si", 0.5027, 0.5, 0.2654], ["Ge", 0.7472, 0.75, 0.2654], ["Si", 0.1223, 0.375, 0.2211], ["Ge", 0.3778, 0.125, 0.2211], ["Si", 0.1223, 0.875, 0.2211], ["Ge", 0.3778, 0.625, 0.2211], ["Si", 0.6223, 0.375, 0.2211], ["Ge", 0.8778, 0.125, 0.2211], ["Si", 0.6223, 0.875, 0.2211], ["Ge", 0.8778, 0.625, 0.2211], ["Si", 0.0027, 0.25, 0.1769], ["Ge", 0.2472, 0.0, 0.1769], ["Si", 0.0027, 0.75, 0.1769], ["Ge", 0.2472, 0.5, 0.1769], ["Si", 0.5027, 0.25, 0.1769], ["Ge", 0.7472, 0.0, 0.1769], ["Si", 0.5027, 0.75, 0.1769], ["Ge", 0.7472, 0.5, 0.1769], ["Si", 0.1223, 0.125, 0.1327], ["Ge", 0.3778, 0.375, 0.1327], ["Si", 0.1223, 0.625, 0.1327], ["Ge", 0.3778, 0.875, 0.1327], ["Si", 0.6223, 0.125, 0.1327], ["Ge", 0.8778, 0.375, 0.1327], ["Si", 0.6223, 0.625, 0.1327], ["Ge", 0.8778, 0.875, 0.1327], ["Si", 0.0059, 0.9915, 0.0875], ["Ge", 0.2466, 0.2551, 0.0886], ["Si", 0.0002, 0.5013, 0.0878], ["Ge", 0.251, 0.7467, 0.0857], ["Si", 0.5011, 0.0022, 0.0897], ["Ge", 0.7485, 0.25, 0.0891], ["Si", 0.5014, 0.4993, 0.0875], ["Ge", 0.7551, 0.7419, 0.0899], ["Si", 0.1182, 0.374, 0.0421], ["Ge", 0.3884, 0.1384, 0.0467], ["Si", 0.1176, 0.862, 0.04], ["Ge", 0.386, 0.6252, 0.0388], ["Si", 0.6295, 0.378, 0.0448], ["Ge", 0.8921, 0.1294, 0.0454], ["Si", 0.6199, 0.8639, 0.0494], ["Ge", 0.9063, 0.6495, 0.0428], ["Si", 0.0314, 0.2223, 0.9974], ["Ge", 0.2441, 0.0176, 0.0112], ["Si", 0.0793, 0.7563, 0.9733], ["Ge", 0.2303, 0.5152, 0.9986], ["Si", 0.5367, 0.231, 0.0023], ["Ge", 0.7296, 0.0192, 0.0154], ["Si", 0.5456, 0.7253, 0.9987], ["Ge", 0.7584, 0.5196, 0.0081], ["O", 0.5699, 0.1914, 0.8849], ["O", 0.052, 0.5235, 0.7276], ["O", 0.5553, 0.6896, 0.6484], ["O", 0.1757, 0.0206, 0.901], ["Ti", 0.3803, 0.4093, 0.6016], ["Si", 0.5246, 0.3139, 0.9087], ["Ti", 0.4837, 0.2667, 0.6808], ["Ti", 0.4632, 0.9497, 0.7906], ["O", 0.1143, 0.6165, 0.9812], ["O", 0.0651, 0.2404, 0.6397], ["O", 0.064, 0.4184, 0.8066], ["Ti", 0.825, 0.7472, 0.9138], ["O", 0.9288, 0.0368, 0.5587], ["O", 0.6543, 0.5962, 0.5391], ["O", 0.6909, 0.7021, 0.79], ["O", 0.1754, 0.7474, 0.4907], ["Ti", 0.7584, 0.6192, 0.7426], ["Ti", 0.9953, 0.6683, 0.707], ["O", 0.7426, 0.8645, 0.6726], ["O", 0.8531, 0.3864, 0.8764], ["O", 0.1335, 0.1189, 0.9863], ["O", 0.7605, 0.0036, 0.4926], ["O", 0.8296, 0.0378, 0.7371], ["O", 0.6247, 0.6217, 0.4507], ["O", 0.7135, 0.8755, 0.9039], ["Ti", 0.221, 0.6528, 0.6204], ["O", 0.8107, 0.4412, 0.961], ["O", 0.2877, 0.4625, 0.9497], ["O", 0.9193, 0.0523, 0.6487], ["O", 0.9002, 0.794, 0.8664], ["Si", 0.1466, 0.5281, 0.8273], ["O", 0.2216, 0.2855, 0.4984], ["O", 0.331, 0.545, 0.64], ["O", 0.9175, 0.3323, 0.6977], ["O", 0.5034, 0.9262, 0.7347], ["O", 0.6026, 0.2022, 0.6521], ["O", 0.0734, 0.9058, 0.6068], ["O", 0.1226, 0.1127, 0.4523], ["O", 0.4106, 0.7473, 0.789], ["O", 0.3634, 0.88, 0.4578], ["O", 0.5139, 0.424, 0.655], ["O", 0.1817, 0.0479, 0.6548], ["Si", 0.3726, 0.6119, 0.7726], ["O", 0.8696, 0.3921, 0.4588], ["O", 0.929, 0.0322, 0.903], ["O", 0.7156, 0.8057, 0.5839], ["O", 0.5303, 0.0958, 0.7985], ["Ti", 0.4118, 0.9681, 0.69], ["O", 0.1245, 0.8135, 0.7851], ["O", 0.506, 0.9369, 0.6441], ["O", 0.5136, 0.3193, 0.5782], ["O", 0.507, 0.443, 0.4857], ["O", 0.6877, 0.2414, 0.4839], ["Ti", 0.5661, 0.4572, 0.5405], ["O", 0.5433, 0.681, 0.877], ["O", 0.5549, 0.8727, 0.8343], ["O", 0.6314, 0.4118, 0.9069], ["Ti", 0.8899, 0.9265, 0.519], ["O", 0.1727, 0.8081, 0.9375], ["O", 0.7726, 0.475, 0.7658], ["O", 0.1508, 0.2831, 0.72], ["O", 0.3061, 0.9904, 0.7935], ["O", 0.775, 0.7731, 0.4928], ["Ti", 0.1484, 0.8734, 0.6557], ["O", 0.0548, 0.6368, 0.8363], ["O", 0.9414, 0.7655, 0.9543], ["O", 0.9322, 0.9422, 0.8144], ["Ti", 0.0666, 0.6678, 0.5229], ["Ti", 0.2067, 0.2037, 0.6714], ["Si", 0.2708, 0.3929, 0.9051], ["O", 0.61, 0.5645, 0.721], ["Si", 0.1561, 0.2809, 0.5449], ["O", 0.9518, 0.7814, 0.5412], ["O", 0.4905, 0.5406, 0.7946], ["O", 0.6403, 0.329, 0.8122], ["Ti", 0.6296, 0.8289, 0.6335], ["O", 0.1042, 0.6877, 0.6599], ["O", 0.0092, 0.8563, 0.6983], ["Ti", 0.1847, 0.9443, 0.7596], ["O", 0.4401, 0.5275, 0.5668], ["O", 0.2448, 0.3646, 0.5743], ["O", 0.3824, 0.1281, 0.6979], ["O", 0.532, 0.3263, 0.7332], ["O", 0.3713, 0.5986, 0.722], ["O", 0.3705, 0.8779, 0.8918], ["O", 0.9875, 0.9349, 0.4743], ["O", 0.1973, 0.2691, 0.9106], ["Ti", 0.7773, 0.6946, 0.5452], ["Ti", 0.8387, 0.967, 0.8667], ["O", 0.2617, 0.8974, 0.709], ["O", 0.4049, 0.3662, 0.8862], ["Ti", 0.9475, 0.3215, 0.8344], ["Si", 0.7698, 0.4552, 0.9118], ["Ti", 0.0242, 0.3664, 0.7404], ["O", 0.1456, 0.1474, 0.5661], ["O", 0.7813, 0.1027, 0.8323], ["Ti", 0.8735, 0.9541, 0.688], ["O", 0.1552, 0.6245, 0.5688], ["Si", 0.9421, 0.3203, 0.6473], ["Ti", 0.8941, 0.4161, 0.5702], ["O", 0.9586, 0.4495, 0.6233], ["O", 0.8934, 0.5677, 0.5504], ["Ti", 0.5288, 0.8294, 0.8983], ["O", 0.331, 0.292, 0.6491], ["O", 0.7236, 0.3831, 0.5627], ["O", 0.6632, 0.1195, 0.5682], ["O", 0.5115, 0.0412, 0.487], ["Ti", 0.08, 0.1526, 0.9103], ["O", 0.6523, 0.6315, 0.9862], ["O", 0.2506, 0.5639, 0.7939], ["O", 0.514, 0.7957, 0.9551], ["Ti", 0.6493, 0.103, 0.5099], ["Ti", 0.4815, 0.5712, 0.6776], ["Ti", 0.0374, 0.0665, 0.6014], ["O", 0.4876, 0.2827, 0.9575], ["Ti", 0.5556, 0.7051, 0.8194], ["Ti", 0.6049, 0.4306, 0.7674], ["O", 0.07, 0.061, 0.7584], ["Ti", 0.9856, 0.7684, 0.8107], ["O", 0.0268, 0.2015, 0.8556], ["O", 0.8498, 0.6302, 0.6911], ["O", 0.0396, 0.5498, 0.4817], ["Ti", 0.6683, 0.2513, 0.5991], ["O", 0.2801, 0.8015, 0.629], ["O", 0.3242, 0.973, 0.9651], ["O", 0.7784, 0.5985, 0.9007], ["Si", 0.2602, 0.9193, 0.9228], ["O", 0.915, 0.7069, 0.7629], ["O", 0.9806, 0.2394, 0.9497], ["O", 0.835, 0.2648, 0.6176], ["O", 0.9188, 0.2583, 0.7805], ["O", 0.6317, 0.1227, 0.9902], ["O", 0.0184, 0.3365, 0.5443], ["Ti", 0.9186, 0.0819, 0.7804], ["O", 0.2025, 0.4792, 0.8711], ["Ti", 0.6316, 0.1791, 0.8315]]}, "definitions": "The barrier for holes is the channel's valence edge less the insulator's, and that for electrons is the insulator's conduction edge less the channel's. By our own rule, the glass's valence edge passes over one filled level for every 20 anions, which in oxides usually puts it 0.2 to 0.7 eV under the highest, and with nitrogen can put it further. Its conduction edge passes over up to as many empty levels that are spread over fewer than ten atoms.", "run_times": ["r²SCAN and HSE06 on the channel's crystal in our DFT code (8 atoms): 40 s on 16 vCPUs (AMD EPYC).", "melt, quench and vibrations of the glass with PET-MAD, 6 runs (105 atoms): 2,420 to 3,205 s each on 4 vCPUs (AMD EPYC).", "r²SCAN relaxation of the glass in our DFT code, 6 runs (105 atoms): 201 to 1,240 s each on 16 vCPUs (AMD EPYC, Intel Xeon).", "levels of the glass in our DFT code, once with HSE06 and twice with dielectric-dependent PBE0, 6 runs (105 atoms): 332 to 901 s each on 16 vCPUs (AMD EPYC, Intel Xeon).", "melt and quench of the insulator on the channel with PET-MAD, 10 runs (224 atoms): 943 to 1,345 s each on 16 vCPUs (AMD EPYC).", "r²SCAN relaxation of the stack in our DFT code, 10 runs (224 atoms): 167 to 336 s each on 16 vCPUs (AMD EPYC)."]}